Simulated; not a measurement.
{"property": "migration barrier of a dopant or an impurity", "host": "Mo", "host_structure": "bcc", "guest": "Zn", "defect": "Zn on a site of Mo, paired with a vacancy of Mo", "definition": "The highest point of the lowest path that was found on which the guest can travel without end in at least one direction, counted from the defect's lowest form (a form is a relaxed local minimum). As for diffusion in equilibrium, the path needn't pass through that form, though a guest that starts there has to get out of it first. Only paths on which the vacancy stays within 4.5 Å of the guest's site count, so the path has any way that the vacancy needs round the guest as well as their exchange. It leaves out the energy to form the vacancy.", "method": "Plane-wave PAW DFT in our DFT code, on the host's r²SCAN lattice, with the supercell fixed and all atoms free. Forms were relaxed from many starts and joined by climbing-image elastic bands, in r²SCAN at 420 eV, in 128 sites with 2×2×2 k-points. In all it took 11 relaxations and 12 bands in r²SCAN. r²SCAN's barrier is from single points on the deciding structures, at 520 eV with 4×4×4 k-points. It has no spin polarisation. There is no zero-point, thermal, spin–orbit or added dispersion term.", "known_errors": "r²SCAN missed 10 measured activation energies of solutes in Cu and Al by 0.23 eV on average (at worst 0.56 too low). No other host was checked. The search can miss a lower form or path. A second one, with other random starts and twice the effort, moved 3 of 97 barriers by over 0.1 eV. VASP, on the same structures, came within 0.02 eV of 18 r²SCAN barriers of closed-shell defects in hosts with a gap, on average, and 0.11 at worst.", "migration_barrier_eV": {"r2SCAN": 1.58}, "r2SCAN_barrier_is_for_travel": "in all three dimensions", "highest_hop_in_which_the_guest_moves": {"top_over_the_lowest_form_eV": {"r2SCAN": 0.5}, "top_over_its_own_lower_end_in_r2SCAN_as_relaxed_eV": 0.48}, "diffusion_by_thermal_vacancies": {"about": "The activation energy is the formation energy, less the binding (positive if they attract), plus the migration barrier, all in r²SCAN.", "r2SCAN_vacancy_formation_eV": 3.07, "r2SCAN_binding_of_the_lowest_pair_eV": 0.22, "r2SCAN_activation_energy_eV": 4.43}, "directions": {"about": "These are r²SCAN's as relaxed, and those by extent count from form A. Directions and planes are in the conventional cell, and stand for their equivalents, which together may span more dimensions than one path does. All but the lowest had a lighter search, and so are upper bounds.", "r2SCAN_barriers_by_extent_of_travel_eV": {"in all three dimensions": 1.49}}, "path": {"about": "Structures and energies here are r²SCAN's as relaxed, before the final single points, and energies count from form A. A letter stands for all of a form's copies by symmetry, and a hop may be taken either way. Up to five of the lowest forms are listed, with those on the path. Other atoms than those named may lie well off their sites.", "forms": {"A": {"r2SCAN_energy_eV": 0.0, "is": "Zn on a site of Mo, with a site of Mo empty 2.7 Å from its own. Nearest to the guest are 10 Mo at 2.71 to 3.00 Å and 3 Mo at 3.21 Å."}, "B": {"r2SCAN_energy_eV": 0.17, "is": "Zn on a site of Mo, with a site of Mo empty 4.5 Å from its own. Nearest to the guest are 8 Mo at 2.76 to 2.77 Å and 6 Mo at 3.09 to 3.12 Å."}, "C": {"r2SCAN_energy_eV": 0.3, "is": "Zn on a site of Mo, with a site of Mo empty 3.1 Å from its own. Nearest to the guest are 8 Mo at 2.75 to 2.77 Å and 5 Mo at 3.09 to 3.13 Å."}}, "hops": [{"hop": 1, "between": ["A", "B"], "largest_moves": "Mo by 2.7 Å", "r2SCAN_energies_along_it_eV": [0.0, 0.49, 1.26, 1.49, 1.44, 1.13, 0.5, 0.17], "is_the_highest": true}, {"hop": 2, "between": ["A", "A"], "largest_moves": "Zn by 2.4 Å", "r2SCAN_energies_along_it_eV": [0.0, 0.13, 0.38, 0.48, 0.37, 0.14, 0.0]}], "a_sequence_of_hops_that_repeats": [1, 1, 2], "at_the_highest_saddle": "Nearest to the guest are 10 Mo at 2.71 to 3.02 Å and 4 Mo at 3.22 to 3.27 Å."}, "r2SCAN_as_relaxed_by_sites_in_the_supercell_eV": {"128": 1.49}, "structures": {"about": "The cells are the host's r²SCAN ones. The atoms are those within 4.5 Å of the guest, in Å from it, as r²SCAN relaxed them. The saddle needn't lie beside the lowest form.", "space_group": "Im-3m (229)", "conventional_cell_ang": [[3.151, 0.0, 0.0], [0.0, 3.151, 0.0], [0.0, 0.0, 3.151]], "supercell_ang": [[0.0, 12.605, 0.0], [12.605, 0.0, 0.0], [0.0, 0.0, -12.605]], "lowest_form": ["Zn 0.00 0.00 0.00", "Mo 1.50 1.50 1.69", "Mo 1.50 -1.69 -1.50", "Mo -1.69 1.50 -1.50", "Mo -1.67 1.48 1.67", "Mo 1.48 -1.67 1.67", "Mo -1.67 -1.67 -1.48", "Mo -1.68 -1.68 1.68", "Mo 3.00 -0.09 0.09", "Mo -0.09 3.00 0.09", "Mo -0.09 -0.09 -3.00", "Mo -0.10 -3.21 0.10", "Mo -0.10 -0.10 3.21", "Mo -3.21 -0.10 0.10", "Mo 3.04 -0.09 -3.04", "Mo 3.04 3.04 0.09", "Mo -0.09 3.04 -3.04", "Mo 3.05 -3.26 0.10", "Mo 3.05 -0.10 3.26", "Mo -0.10 -3.26 -3.05", "Mo -0.10 3.05 3.26", "Mo -3.26 -0.10 -3.05", "Mo -3.26 3.05 0.10"], "highest_saddle": ["Zn 0.00 0.00 0.00", "Mo 1.46 1.46 1.76", "Mo -1.72 1.47 -1.50", "Mo 1.47 -1.72 -1.50", "Mo -1.72 1.45 1.68", "Mo 1.45 -1.72 1.68", "Mo -1.70 -1.70 -1.47", "Mo -1.70 -1.70 1.68", "Mo -0.16 3.00 0.12", "Mo 3.00 -0.16 0.12", "Mo -0.12 -0.12 -3.01", "Mo -0.13 -0.13 3.21", "Mo -3.24 -0.13 0.10", "Mo -0.13 -3.24 0.10", "Mo 2.27 2.27 -0.66", "Mo -0.09 3.00 -3.01", "Mo 3.00 -0.09 -3.01", "Mo -0.14 3.02 3.26", "Mo 3.02 -0.14 3.26", "Mo -3.31 3.02 0.10", "Mo 3.02 -3.31 0.10", "Mo -3.29 -0.13 -3.05", "Mo -0.13 -3.29 -3.05"]}, "warnings_in_any_run_including_those_set_aside": {"cutoff_below_recommended": "The cutoff of 420 eV is below the recommended 500 eV."}, "run_times": ["a stretch of the search, which is many r²SCAN relaxations and elastic bands, in our DFT code, 2 runs (127 atoms): 2,373 to 6,083 s each on 32 vCPUs (AMD EPYC).", "r²SCAN single point, at the higher cutoff and on the finer mesh, in our DFT code, 5 runs (127 atoms): 269 to 598 s each on 16 vCPUs (AMD EPYC, Intel Xeon).", "r²SCAN single point, at the higher cutoff and on the finer mesh, in our DFT code, 5 runs (127 atoms): 459 to 511 s each on 32 vCPUs (AMD EPYC).", "r²SCAN relaxation and single point of a cell without the pair, in our DFT code, 3 runs (127 to 128 atoms): 394 to 460 s each on 16 vCPUs (AMD EPYC).", "r²SCAN relaxation and single point of a cell without the pair, in our DFT code, 3 runs (127 to 128 atoms): 544 to 669 s each on 32 vCPUs (AMD EPYC)."]}